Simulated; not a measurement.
{"formula": "SnGeO4", "space_group": "Cmmm", "property": "shifts of the vibrations at Γ with pressure", "method": {"name": "harmonic modes at Γ, from force constants by perturbation theory in r²SCAN, in cells with 2% less and more volume, with the shape and atoms relaxed", "program": "The DFT code, with our own scripts for the modes and their slopes", "known_error": "In our tests on 14 insulators without moments, half of 62 measured slopes, all under 10 cm⁻¹ per GPa, were met within 0.4, and nine in ten within 1.1."}, "notes": ["A Grüneisen parameter is −d ln ν/d ln V, and a slope is that times the frequency over the bulk modulus, both at zero pressure and 0 K.", "In our tests, two codes' Grüneisen parameters differed by up to 0.15 for lines above 170 cm⁻¹, and mostly by up to 0.4 for those from 90 to 150, and none under 90 was compared. For a line near 90 cm⁻¹ that pressure softens fast, they were −5.9 and −4.4.", "Polar modes are taken at their transverse frequencies.", "The values leave out spin–orbit coupling.", "The remaining notes are on the crystal's structure and ground state.", "The gap of an oxide of Zn, Cd, In or tetravalent Sn in r²SCAN is often half the real one."], "values": {"highest_mode_slope_cm-1_per_GPa": 5.8, "highest_mode_gruneisen_parameter": 1.61, "least_gruneisen_parameter_of_modes_from_50_cm-1": -4.8, "modes": [{"frequency_cm-1": 133, "symmetry": "B1g", "allowed_in": "Raman", "gruneisen_parameter": -4.8, "slope_cm-1_per_GPa": -2.8, "kinetic_energy_and_motion": "O 100%"}, {"frequency_cm-1": 172, "symmetry": "B1u", "allowed_in": "infrared", "gruneisen_parameter": 0.83, "slope_cm-1_per_GPa": 0.6, "kinetic_energy_and_motion": "Ge 58%, Sn 36%"}, {"frequency_cm-1": 246, "symmetry": "B2u", "allowed_in": "infrared", "gruneisen_parameter": 0.5, "slope_cm-1_per_GPa": 0.6, "kinetic_energy_and_motion": "O 77%, Sn 23%"}, {"frequency_cm-1": 282, "symmetry": "B3u", "allowed_in": "infrared", "gruneisen_parameter": 0.31, "slope_cm-1_per_GPa": 0.4, "kinetic_energy_and_motion": "O 58%, Sn 37%"}, {"frequency_cm-1": 326, "symmetry": "B2u", "allowed_in": "infrared", "gruneisen_parameter": 1.28, "slope_cm-1_per_GPa": 1.8, "kinetic_energy_and_motion": "Ge 62%, Sn 29%"}, {"frequency_cm-1": 363, "symmetry": "B3u", "allowed_in": "infrared", "gruneisen_parameter": 1.95, "slope_cm-1_per_GPa": 3.1, "kinetic_energy_and_motion": "Ge 66%, O 24%"}, {"frequency_cm-1": 402, "symmetry": "B3g", "allowed_in": "Raman", "gruneisen_parameter": 1.84, "slope_cm-1_per_GPa": 3.3, "kinetic_energy_and_motion": "O 100%; stretches Ge–O"}, {"frequency_cm-1": 418, "symmetry": "B1u", "allowed_in": "infrared", "gruneisen_parameter": 1.73, "slope_cm-1_per_GPa": 3.2, "kinetic_energy_and_motion": "O 78%; stretches Ge–O"}, {"frequency_cm-1": 423, "symmetry": "B1g", "allowed_in": "Raman", "gruneisen_parameter": 0.78, "slope_cm-1_per_GPa": 1.5, "kinetic_energy_and_motion": "O 100%"}, {"frequency_cm-1": 541, "symmetry": "B2g", "allowed_in": "Raman", "gruneisen_parameter": 1.21, "slope_cm-1_per_GPa": 2.9, "kinetic_energy_and_motion": "O 100%"}, {"frequency_cm-1": 581, "symmetry": "B2u", "allowed_in": "infrared", "gruneisen_parameter": 2.18, "slope_cm-1_per_GPa": 5.6, "kinetic_energy_and_motion": "O 90%; stretches Ge–O"}, {"frequency_cm-1": 608, "symmetry": "B1u", "allowed_in": "infrared", "gruneisen_parameter": 1.28, "slope_cm-1_per_GPa": 3.4, "kinetic_energy_and_motion": "O 92%"}, {"frequency_cm-1": 655, "symmetry": "Ag", "allowed_in": "Raman", "gruneisen_parameter": 1.7, "slope_cm-1_per_GPa": 4.9, "kinetic_energy_and_motion": "O 100%; stretches Ge–O"}, {"frequency_cm-1": 658, "symmetry": "B3u", "allowed_in": "infrared", "gruneisen_parameter": 2.1, "slope_cm-1_per_GPa": 6.1, "kinetic_energy_and_motion": "O 93%; stretches Ge–O"}, {"frequency_cm-1": 808, "symmetry": "Ag", "allowed_in": "Raman", "gruneisen_parameter": 1.61, "slope_cm-1_per_GPa": 5.8, "kinetic_energy_and_motion": "O 100%; stretches Ge–O"}], "bulk_modulus_GPa": 226, "percent_change_of_axes_for_1_percent_of_volume": {"a": 0.38, "b": 0.42, "c": 0.2}}, "structure": {"cell": {"a": 6.428, "b": 6.544, "c": 3.043}, "sites": [["Sn", "2a", 0, 0, 0], ["Ge", "2c", 0.5, 0, 0.5], ["O", "4h", 0.2084, 0, 0.5], ["O", "4i", 0, 0.3166, 0]], "relaxed_in": "r²SCAN", "starting_structure": "a calculated one from the Open Quantum Materials Database"}, "ground_state": {"method": "r²SCAN", "program": "dft", "energy_above_hull_meV_per_atom": 51, "magnetic_order": "none"}, "notes_on_the_results": {"notes": ["A separate calculation of its harmonic spectrum, by frozen waves, found no imaginary mode at its own wavevectors.", "The remaining notes are on the crystal's structure and ground state.", "The crystal's relaxation began in space group P2/m with 6 atoms in the primitive cell, and ended within 0.03 Å of the higher symmetry of space group Cmmm."]}, "run_times": {"this_property": ["r²SCAN relaxation in a fixed cell, 7 runs (6 atoms, 560 k-points): from 6 s (1 step) to 8 s (3 steps) on 16 vCPUs (AMD EPYC), summing to 50 s.", "r²SCAN DFPT Γ-point phonons with their ground state, 3 runs (6 atoms, 216 k-points): 9 to 13 s each on 16 vCPUs (AMD EPYC), summing to 35 s.", "Together these used 23 vCPU-minutes."]}}